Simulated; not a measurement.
{"formula": "Y2Be2FeSi2O10", "space_group": "P2_1/c", "property": "magnetic ground state among collinear orders", "method": {"name": "r²SCAN+U (U = 2.5 eV on Fe)", "program": "dft", "known_error": "On oxides and halides with a U in our tests, it told rightly whether a magnet has a net moment or is an antiferromagnet in 158 of 184, missed measured ordered moments by 0.3 μB on average, and gave an order to 10 of 11 that really have none. Its competing phases and elements may have used one too. Put on one zero, their energies agreed within 0.13 meV per atom in nine of ten, but about one magnetic run in fifty ended in another state."}, "notes": ["The moments are spins alone, and a site's is that within a sphere whose radius is about 0.4 of its atom's shortest bond.", "A label such as O1 counts that element's sites, in the structure's order.", "In our tests on oxides, the gap in r²SCAN with a U missed measured ones by 0.5 eV on average, and was about as often too wide as too narrow."], "caution": "Some of these results are doubtful; see the notes after them.", "values": {"magnetic_order": "antiferromagnetic", "kind_of_order_is_decided_in_this_method": false, "net_moment_μB_per_formula_unit": 0.0, "site_moments_μB": {"Fe": [3.4, -3.4], "O1": [0.04, -0.04]}, "list_of_orders": [{"order": "spins opposed in all of the Fe–Fe pairs at 4.75 Å, all at 6.23 Å and none at 7.50 Å", "energy_meV_per_magnetic_atom": -0.3}, {"order": "spins opposed in all of the Fe–Fe pairs at 4.75 Å, half at 6.23 Å and none at 7.50 Å", "energy_meV_per_magnetic_atom": -0.3}, {"order": "spins opposed in all of the Fe–Fe pairs at 4.75 Å, half at 6.23 Å and all at 7.50 Å", "energy_meV_per_magnetic_atom": -0.3}, {"order": "spins opposed in all of the Fe–Fe pairs at 4.75 Å, none at 6.23 Å and none at 7.50 Å", "energy_meV_per_magnetic_atom": -0.3}, {"order": "the ground state's order (spins opposed in none of the Fe–Fe pairs at 4.75 Å, all at 6.23 Å and none at 7.50 Å)", "energy_meV_per_magnetic_atom": -0.1}, {"order": "parallel spins", "energy_meV_per_magnetic_atom": 0}]}, "structure": {"cell": {"a": 4.747, "b": 7.499, "c": 9.944, "beta": 90.61}, "sites": [["Y", "4e", 0.0011, 0.1071, 0.6714], ["Be", "4e", 0.4648, 0.5867, 0.3346], ["Fe", "2a", 0, 0, 0], ["Si", "4e", 0.4814, 0.2201, 0.4222], ["O", "4e", 0.2013, 0.0874, 0.1674], ["O", "4e", 0.2389, 0.0851, 0.4706], ["O", "4e", 0.3079, 0.6521, 0.1954], ["O", "4e", 0.3143, 0.1073, 0.8579], ["O", "4e", 0.324, 0.7133, 0.4506]], "relaxed_in": "r²SCAN+U (U = 2.5 eV on Fe)", "starting_structure": "a calculated one from the Materials Project"}, "ground_state": {"method": "r²SCAN+U", "program": "dft", "energy_above_hull_meV_per_atom": 0}, "notes_on_the_results": {"notes": ["By their coarse meshes of k-points, the list's energies can be several meV off.", "The lowest orders that were compared lie within 1 meV per magnetic atom of each other, so in this method the crystal would order only below about 10 K, if at all, unless other pairs of spins couple more strongly.", "The magnetic order is undecided, since the lowest states are too close to rank with confidence. One of them has a net moment of 4.0 μB per formula unit, and the values are for another. Spins are parallel out to 4.75 Å, and opposed in all of the Fe–Fe pairs at 6.23 Å and in none at 7.50 Å. The spins form alternating (001) layers, 5.0 Å apart.", "This is the lowest state found from nine collinear starts. The list's distances and energies, per Fe, are from rougher runs with fewer k-points, on the structure relaxed from parallel spins. With the full k-points, and relaxed only where that promised a gain, this state lies 0.1 meV per Fe below parallel spins. Relaxing this order promised next to no gain, so its structure is the one to which the parallel start relaxed. The order that is lowest in the list has no final run to set against this one, so the pattern of the opposed spins is in doubt. The gap depends on the order: in r²SCAN+U and on the same k-points, another state, with a net moment of 4.0 μB per formula unit, has a gap that is 0.09 eV narrower. The list leaves out further states, from −0.1 up.", "The electrons with a U may settle in several states, and this is the lowest that a search found in this cell."]}}